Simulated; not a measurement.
{"formula": "TbFe6Ge6", "space_group": "Cmcm", "property": "altermagnetism and spin splitting", "method": {"name": "r²SCAN", "program": "our DFT code", "known_error": "Its classing of a given order agreed with a second analysis for all 137 antiferromagnets in our tests, so it is as sure as the calculated order and structure."}, "notes": ["The class leaves out the moments of the 4f electrons that are held in the core, and so holds only while those have no order of their own.", "The remaining notes are on the crystal's structure and ground state.", "Tb is calculated as trivalent, with its 4f electrons held in the core, so their moment and levels are left out. Its PAW file is pslibrary's, regenerated with an added f projector that was set by agreement with VASP.", "r²SCAN puts the magnetic metals Cr, Fe and Co too low in energy beside many of their compounds, so one that has been made can seem unstable, most of all where that element is among its competing phases.", "r²SCAN can give a metal moments that are too large, or that the real one lacks, and can choose the wrong order."], "structure": {"cell": {"a": 8.178, "b": 17.703, "c": 5.129}, "sites": [["Tb", "4c", 0, 0.1275, 0.25], ["Fe", "8d", 0.25, 0.25, 0], ["Fe", "8e", 0.2499, 0, 0], ["Fe", "8g", 0.2495, 0.3751, 0.25], ["Ge", "4c", 0, 0.2955, 0.25], ["Ge", "4c", 0, 0.46, 0.25], ["Ge", "4c", 0, 0.7895, 0.25], ["Ge", "4c", 0, 0.9579, 0.25], ["Ge", "8g", 0.1535, 0.6247, 0.25]], "relaxed_in": "r²SCAN", "starting_structure": "a measured one from the Crystallography Open Database"}, "values": {"is_altermagnet_without_4f_moments": false, "largest_spin_moment_within_a_sphere_without_4f_moments_μB": 2.56, "best_other_order_less_best_altermagnet_meV_per_magnetic_atom": -74}, "ground_state": {"method": "r²SCAN", "program": "our DFT code", "energy_above_hull_meV_per_atom": 2, "magnetic_order_without_4f_moments": "antiferromagnetic"}, "notes_on_the_results": {"notes": ["In the calculated order, spins are parallel out to 2.56 Å, and opposed in all of the Fe3–Fe3 pairs at 4.08 Å and in all of the Fe1–Fe1 pairs at 4.09 Å. An element's sites are numbered as they come in the structure. The real crystal's pattern can be another.", "It isn't an altermagnet, since a translation takes one spin's atoms to the other's, which makes the two spins' bands the same at every k-point. Of the orders that were searched, the best altermagnet lies 74 meV per Fe higher. That compares the best order of each sort on the structure and k-points of the search's rougher runs, and so leaves out what each gains by relaxing."]}}